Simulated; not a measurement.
{"material": "amorphous Si₉₅Ba₅ oxynitride with 19% N", "family": "silicate glasses and oxynitrides", "design": {"base": "Si", "second": "Ba", "second_percent": 5, "third": null, "third_percent": 0, "fourth": null, "fourth_percent": 0, "nitrogen": 19}, "nominal_atomic_percent": {"Ba": 1.8, "N": 12.17, "O": 51.87, "Si": 34.16}, "method": "One cell of this glass, which learned potentials quenched from the melt and DFT then relaxed. One cell's values scatter about the glass's. Springs kept the hot anions from pairing. So fast a quench leaves more disorder than a real glass has, and the composition may really crystallise or unmix. VASP then calculated the cells in r²SCAN+rVV10 at one k-point, without spin. A cell counts as relaxed if no force is over 0.15 eV/Å. A learned potential proposes how the ions follow a strain or a field, and directions in which it slides are pinned. That can leave one cell's modulus a fifth too high. The moduli are Voigt's averages, an upper bound. Neighbours are counted within 1.32 times the cation's usual distance to its three nearest anions, and their means are over the cations. The mean bond length averages each kind of bond's median. The formation energy is from the elements' crystals and molecules, whose runs had their own cutoff and k-meshes, with no correction. The electrons' responses are plain r²SCAN's. The spectrum is of independent electrons on a finer mesh, with the empty bands raised by HSE06's shift. Tauc's line is fitted where α is 30,000 to 200,000 per cm, and no gap is given where it ends well below the cells' lowest transitions. The index is at 633 nm, from ε∞ in a finite field, with that spectrum's dispersion.", "check_against_measurements": {"summary": "Against measurements on dense films and bulk glasses of oxides and oxynitrides, this method's mean error, and its root-mean-square error in a change, were: density 1% low and 5% (45 cases); Young's modulus 18% low and 21% (29 cases); index 1% high and 3% (34 cases); dielectric constant κ 3% low and 37% (76 cases); Tauc gap 13% low and 23% (31 cases, and 1 with no value). Over amorphous materials of all sorts, they were 1% high and 2% for 50 bond lengths, and 1% high and 13% for 53 coordination numbers. No formation energy or thermal conductivity was compared.", "properties": {"density": {"bar": "met", "least_change_taken_as_resolved": "12%"}, "Young's modulus": {"bar": "missed, with an error in a change of 21% (23% among films), against a bar of 11% and 64% for predicting no change", "least_change_taken_as_resolved": "26%"}, "refractive index": {"bar": "missed, with an error in a change of 4.1% among films, against a bar of 3.5% and 19% for predicting no change", "least_change_taken_as_resolved": "7%"}, "dielectric constant κ": {"bar": "missed, with an error in a change of 37% (45% among films), against a bar of 15% and 90% for predicting no change", "least_change_taken_as_resolved": "57%"}, "Tauc gap": {"bar": "missed, with an error in a change of 23%, against a bar of 9% and 39% for predicting no change", "least_change_taken_as_resolved": "26%"}, "mean bond length": {"bar": "missed, with an error in a change of 2.7% among films, against a bar of 2% and 22% for predicting no change", "least_change_taken_as_resolved": "4%"}, "mean coordination number": {"bar": "missed, with an error in a change of 13% (15% among films), against a bar of 10% and 69% for predicting no change", "least_change_taken_as_resolved": "17%"}}}, "atoms_in_the_cell": {"Ba": 2, "N": 12, "O": 52, "Si": 34}, "density_g_per_cm3": 2.707, "youngs_modulus_gpa": 99.802, "mean_coordination": 4.194, "mean_bond_length_angstrom": 1.782, "formation_energy_ev_per_atom": -2.554, "bulk_modulus_gpa": 66.224, "shear_modulus_gpa": 39.958, "failures": [], "structure_from_the_learned_potential": {"cubic_cell_side_angstrom": 11.101, "positions_angstrom": {"Ba": [[10.307, 7.553, 2.445], [7.756, 9.287, 5.585]], "N": [[0.269, 3.304, 3.816], [3.893, 8.179, 5.121], [4.218, 6.398, 2.858], [4.569, 7.728, 8.033], [7.242, 3.234, 2.635], [4.982, 1.714, 3.158], [7.053, 0.382, 2.926], [10.306, 3.931, 9.129], [7.153, 4.012, 5.499], [2.993, 3.79, 3.143], [9.938, 7.631, 5.98], [3.102, 9.596, 6.946]], "O": [[6.521, 8.858, 9.542], [10.454, 4.223, 0.965], [1.474, 9.008, 9.124], [9.866, 2.098, 2.237], [4.329, 10.103, 9.449], [7.759, 6.403, 6.931], [0.462, 9.122, 4.53], [4.262, 3.201, 1.033], [3.841, 1.416, 10.326], [9.217, 2.193, 10.833], [0.976, 10.568, 2.49], [8.26, 4.727, 10.744], [10.135, 6.534, 8.457], [2.678, 7.758, 10.982], [2.049, 3.977, 5.652], [1.587, 5.706, 3.458], [6.22, 1.668, 0.553], [3.638, 5.706, 9.594], [5.374, 7.937, 0.68], [6.803, 1.24, 5.414], [9.728, 4.801, 6.634], [6.432, 5.703, 1.353], [2.536, 10.761, 4.573], [9.189, 10.992, 1.177], [0.362, 1.019, 0.432], [7.92, 7.394, 0.135], [6.203, 6.128, 9.827], [0.266, 8.735, 0.504], [9.031, 2.479, 4.727], [8.393, 2.579, 7.458], [2.098, 0.307, 8.66], [0.356, 9.877, 6.977], [3.446, 3.598, 7.784], [6.048, 9.943, 7.242], [10.851, 2.502, 6.576], [1.199, 5.021, 7.809], [5.61, 5.054, 7.685], [2.619, 5.392, 0.938], [8.617, 9.251, 3.075], [6.108, 7.785, 3.274], [5.362, 3.372, 9.708], [5.808, 2.463, 7.306], [1.56, 7.597, 6.552], [5.052, 10.555, 4.803], [7.08, 9.814, 0.872], [2.598, 1.38, 1.862], [3.373, 6.016, 6.687], [0.04, 0.699, 4.671], [9.228, 4.679, 3.328], [5.727, 6.262, 5.289], [2.326, 10.465, 0.067], [0.971, 5.916, 10.174]], "Si": [[4.973, 2.401, 10.939], [4.893, 7.179, 4.245], [9.906, 1.254, 0.866], [0.109, 5.403, 8.909], [10.622, 2.217, 4.965], [1.549, 0.342, 1.275], [0.994, 10.607, 4.121], [7.238, 5.912, 11.055], [7.15, 2.503, 6.373], [1.661, 4.156, 4.12], [9.441, 6.395, 6.957], [3.7, 2.472, 2.397], [3.216, 0.059, 9.81], [3.677, 9.874, 5.363], [3.256, 7.735, 6.718], [6.488, 1.871, 2.185], [6.738, 8.565, 11.083], [7.998, 10.344, 2.104], [1.73, 10.012, 7.851], [8.041, 3.646, 3.978], [1.528, 8.876, 10.726], [5.555, 6.943, 1.94], [10.243, 3.647, 2.518], [2.523, 4.7, 6.994], [9.566, 3.766, 10.686], [5.879, 0.673, 4.159], [6.633, 5.42, 6.281], [9.819, 3.402, 7.487], [4.998, 3.514, 8.151], [4.959, 6.314, 8.83], [2.941, 5.381, 2.508], [0.272, 8.465, 6.059], [5.349, 9.248, 8.449], [2.497, 6.189, 10.66]]}}, "structure_relaxed_by_dft": {"cubic_cell_side_angstrom": 11.1, "positions_angstrom": {"Ba": [[10.379, 7.55, 2.502], [7.718, 9.26, 5.565]], "N": [[0.257, 3.323, 3.82], [3.908, 8.188, 5.126], [4.209, 6.404, 2.859], [4.567, 7.741, 8.032], [7.268, 3.228, 2.61], [4.996, 1.724, 3.157], [7.056, 0.374, 2.925], [10.303, 3.934, 9.127], [7.134, 4.002, 5.491], [2.985, 3.792, 3.142], [9.936, 7.62, 5.962], [3.08, 9.604, 6.935]], "O": [[6.526, 8.86, 9.547], [10.436, 4.236, 0.964], [1.483, 9.007, 9.127], [9.889, 2.094, 2.235], [4.326, 10.106, 9.448], [7.754, 6.392, 6.932], [0.475, 9.128, 4.541], [4.269, 3.206, 1.035], [3.836, 1.422, 10.327], [9.215, 2.187, 10.832], [0.985, 10.56, 2.489], [8.243, 4.712, 10.726], [10.128, 6.54, 8.455], [2.685, 7.762, 10.989], [2.054, 3.987, 5.645], [1.58, 5.719, 3.451], [6.221, 1.659, 0.549], [3.634, 5.707, 9.588], [5.368, 7.932, 0.676], [6.81, 1.227, 5.42], [9.725, 4.798, 6.632], [6.398, 5.681, 1.331], [2.545, 10.776, 4.567], [9.193, 10.988, 1.181], [0.367, 1.013, 0.425], [7.911, 7.377, 0.14], [6.202, 6.123, 9.804], [0.271, 8.739, 0.515], [9.023, 2.473, 4.723], [8.392, 2.576, 7.456], [2.087, 0.318, 8.666], [0.341, 9.873, 6.991], [3.44, 3.598, 7.784], [6.05, 9.957, 7.247], [10.851, 2.501, 6.573], [1.195, 5.024, 7.805], [5.604, 5.047, 7.673], [2.624, 5.39, 0.935], [8.643, 9.242, 3.089], [6.116, 7.776, 3.266], [5.364, 3.376, 9.708], [5.802, 2.459, 7.304], [1.558, 7.589, 6.553], [5.057, 10.548, 4.795], [7.085, 9.794, 0.895], [2.602, 1.38, 1.868], [3.382, 6.019, 6.696], [0.048, 0.707, 4.665], [9.22, 4.688, 3.341], [5.726, 6.277, 5.299], [2.332, 10.465, 0.07], [0.967, 5.926, 10.173]], "Si": [[4.975, 2.402, 10.94], [4.894, 7.182, 4.245], [9.909, 1.251, 0.863], [0.108, 5.407, 8.907], [10.62, 2.225, 4.963], [1.554, 0.341, 1.274], [1.001, 10.613, 4.119], [7.224, 5.897, 11.04], [7.147, 2.496, 6.375], [1.653, 4.167, 4.118], [9.438, 6.392, 6.955], [3.705, 2.476, 2.401], [3.214, 0.065, 9.807], [3.676, 9.881, 5.366], [3.257, 7.742, 6.722], [6.502, 1.869, 2.177], [6.741, 8.559, 11.089], [8.014, 10.333, 2.116], [1.722, 10.019, 7.855], [8.033, 3.643, 3.974], [1.532, 8.877, 10.73], [5.546, 6.934, 1.934], [10.23, 3.653, 2.515], [2.52, 4.706, 6.993], [9.559, 3.762, 10.682], [5.885, 0.672, 4.157], [6.627, 5.414, 6.277], [9.821, 3.401, 7.492], [4.992, 3.511, 8.151], [4.95, 6.319, 8.819], [2.937, 5.379, 2.504], [0.269, 8.464, 6.07], [5.355, 9.252, 8.456], [2.496, 6.192, 10.657]]}}, "run_times": ["melt and quench on the learned potential PET-MAD-S 1.6 (with VASP's single points, to correct its pressure), 6 runs (97 to 100 atoms): 5,635 to 6,951 s each on 4 vCPUs (AMD EPYC).", "r²SCAN+rVV10 relaxation in VASP, 6 runs (97 to 100 atoms): 338 to 696 s each on 16 vCPUs (AMD EPYC, Intel Xeon).", "r²SCAN response to a field in VASP, 4 runs (97 to 100 atoms): 760 to 961 s each on 16 vCPUs (Intel Xeon).", "r²SCAN response to a field in VASP (again, by damped steps, as the Born charges had missed their sum rule), 2 runs (97 to 100 atoms): 1,122 to 1,528 s each on 16 vCPUs (AMD EPYC, Intel Xeon).", "r²SCAN+rVV10 force constants in VASP, 4 runs (97 to 100 atoms): 405 to 521 s each on 16 vCPUs (AMD EPYC, Intel Xeon).", "r²SCAN+rVV10 elastic constants in VASP, 6 runs (97 to 100 atoms): 737 to 1,424 s each on 16 vCPUs (AMD EPYC, Intel Xeon).", "HSE06 levels in VASP, 4 runs (97 to 100 atoms): 136 to 256 s each on 16 vCPUs (AMD EPYC, Intel Xeon).", "r²SCAN optical spectrum in VASP, 4 runs (97 to 100 atoms): 399 to 870 s each on 16 vCPUs (AMD EPYC, Intel Xeon)."]}